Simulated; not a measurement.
{"formula": "MgCr2O6", "space_group": "Amm2", "property": "effective masses", "method": {"name": "r²SCAN+U without spin–orbit coupling or phonons, as the bare bands' conductivity masses, averaged over each edge's carriers at 300 K", "program": "The DFT code and BoltzTraP2 26.3.1"}, "notes": ["A carrier's mass is the harmonic mean over directions.", "The distance to the next band is the least at one k-point, among the states within 0.1 eV of the edge.", "A density-of-states mass is that of one band with both spins which would hold as many carriers.", "The moments are held in their order, which a real crystal may have lost at 300 K. Another order, even of nearly the same energy, can halve or double a heavy mass.", "Values are capped at 50 mₑ. A heavier mass is only rough, and the interpolation's noise can make it far too light.", "These masses can depend strongly on the U, and with the same U two codes differed by a quarter in one of our tests. Real carriers in such a crystal may hop as small polarons, which are left out.", "Coordinates of k are in the reciprocal axes of the conventional cell.", "The remaining notes are on the crystal's structure and ground state.", "In our tests on oxides, the gap in r²SCAN with a U missed measured ones by 0.5 eV on average, and was about as often too wide as too narrow.", "r²SCAN+U can choose the wrong magnetic order, or give one to a crystal that really has none."], "caution": "Some of these results are doubtful; see the notes after them.", "structure": {"cell": {"a": 5.06, "b": 5.399, "c": 9.589}, "sites": [["Mg", "2a", 0, 0, 0], ["Cr", "2a", 0, 0, 0.3749], ["Cr", "2b", 0.5, 0, 0.5066], ["O", "2a", 0, 0, 0.2071], ["O", "2b", 0.5, 0, 0.668], ["O", "8f", 0.2429, 0.2186, 0.4438]], "relaxed_in": "r²SCAN+U (U = 1 eV on Cr)", "starting_structure": "a calculated one from the Alexandria database"}, "values": {"electron_mass_mₑ": 2.6, "electron_masses_by_direction_mₑ": {"along a": 1.2, "along b": 3.9, "along c": 17}, "electron_density_of_states_mass_mₑ": 3.2, "effective_density_of_conduction_states_at_300_K_per_cm3": 1.4e+20, "conduction_bottom_at": "near k = (0, 0.55, 0)", "distance_to_the_next_conduction_band_of_its_spin_eV": 0.31, "distance_to_the_conduction_bottom_of_the_other_spin_eV": 0.57, "hole_mass_mₑ": 8.9, "hole_masses_by_direction_mₑ": {"along b": 3.6, "along a": 19, "along c": "over 50"}, "hole_density_of_states_mass_mₑ": 12, "effective_density_of_valence_states_at_300_K_per_cm3": 1e+21, "valence_top_at": "near k = (0.19, 0.5, 0)", "distance_to_the_next_valence_band_of_its_spin_eV": 0.02, "distance_to_the_valence_top_of_the_other_spin_eV": 0.37}, "ground_state": {"method": "r²SCAN+U", "program": "dft", "energy_above_hull_meV_per_atom": 84, "magnetic_order": "ferromagnetic", "kind_of_order_is_decided_in_this_method": false}, "notes_on_the_results": {"notes": ["Holes, whose edge lies at a point near k = (0.19, 0.5, 0): 3.56 mₑ along b, 18.8 along a and 380 along c, with a harmonic mean of 8.92. Their density-of-states mass, that of one band with both spins which would hold as many carriers as all their valleys do, is 11.8 mₑ. At the edge's own wavevector, the next band of its spin lies 0.23 eV lower. Among the states within 0.1 eV of the edge, that vertical distance falls to about 0.02 eV. The other spin's edge lies about 0.37 eV lower.", "HSE06 puts the valence top at zone-boundary point k = (0, 0, 1), so the holes' masses may differ from these.", "The remaining notes are on the crystal's structure and ground state.", "The magnetic order is undecided, since the lowest states are too close to rank with confidence.", "The gap depends on the order: in r²SCAN+U and on the same k-points, another state, with opposed spins and no net moment, has a gap that is 0.15 eV wider."], "on_the_method": {"known_error": "We have no test on magnets or on bands as narrow as its holes', whose masses depend strongly on the functional and the U, and whose real carriers often hop as small polarons."}}, "run_times": {"this_property": ["r²SCAN+U single point with band energies, 5 runs (9 atoms, 336 k-points, spin-polarised): from 17 s (bands at 84 k-points) to 40 s (bands at 215 k-points) on 16 vCPUs, summing to 2.2 min.", "r²SCAN+U single point with band energies (9 atoms, 336 k-points, bands at 2 k-points, spin-polarised): 25 s on 4 vCPUs (AMD EPYC).", "BoltzTraP2, band interpolation and Boltzmann transport (9 atoms, 7 bands, 545 irreducible k-points): 10 s on 4 vCPUs (AMD EPYC).", "Together these used 38 vCPU-minutes."]}}